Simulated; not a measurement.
{"formula": "La4Pt3Cu", "space_group": "Pmm2", "property": "relaxed structure and formation energy", "method": {"name": "r²SCAN", "program": "our DFT code", "known_error": "On alloys and other crystals with few anions or none in our tests, it missed measured formation enthalpies by 0.05 eV per atom and volumes by 1.5% on average. Its competing phases and elements may have used any of our builds. Put on one zero, their energies agreed within 0.13 meV per atom in nine of ten, but about one magnetic run in fifty ended in another state."}, "notes": ["A learned potential took the relaxation's first steps, and DFT finished it. No distortion of lower symmetry was looked for, except any that an order of spins or orbitals brings, so the crystal may be unstable against one.", "The values with spin–orbit coupling rest on a further run, with no atom moved. All the others leave it out. In our tests on six compounds, our DFT code and VASP differed by 0.01 eV per atom on average in the coupling's effect on the formation energy.", "The hull is built from a list of measured and predicted phases of these elements, in the same method. Most of those were relaxed by a learned potential and then loosely by DFT, which in a few left the potential's cell as it was.", "In our tests the cohesive energies of 22 transition metals missed by 0.4 eV per atom on average, and a compound carries its elements' errors in proportion.", "The states at the Fermi level are averaged over about 0.1 eV.", "A label such as La1 counts that element's sites, in the structure's order.", "The formation energy is relative to double hcp La, fcc Pt and fcc Cu."], "caution": "Some of these results are doubtful; see the notes after them.", "values": {"formation_energy_eV_per_atom": -0.998, "energy_above_hull_meV_per_atom": 8, "cohesive_energy_eV_per_atom": 5.58, "band_gap_eV": 0.0, "states_at_fermi_level_per_eV_per_atom": 0.81, "unenhanced_sommerfeld_coefficient_mJ_per_K2_per_mol_of_atoms": 1.91, "density_g_per_cm3": 9.87, "volume_Å3_per_atom": 25.34, "magnetic_order": "none", "formation_energy_with_spin_orbit_eV_per_atom": -0.975, "band_gap_with_spin_orbit_eV": 0.0, "states_at_fermi_level_with_spin_orbit_per_eV_per_atom": 0.79, "dimensions_of_bonding": 3, "is_polar": true, "nearest_neighbours_Å": {"Pt–Cu": 2.83, "La–Pt": 3.0}, "neighbours": {"La1": "3 Pt (1 at 3.03 and 2 at 3.09 Å), 4 Cu at 3.10 Å and 8 La (2 at 3.79 and 6 at 4.00 Å)", "La2": "5 Pt (1 at 3.00 and 4 at 3.10 Å), 2 Cu at 3.10 Å and 8 La (2 at 3.79, 4 at 3.94 and 2 at 4.00 Å)", "La3": "7 Pt (4 at 3.06, 1 at 3.20 and 2 at 3.26 Å) and 8 La (2 at 3.75, 4 at 3.94 and 2 at 4.00 Å)", "La4": "6 Pt (4 at 3.05 and 2 at 3.20 Å), 1 Cu at 3.28 Å and 8 La (2 at 3.75 and 6 at 4.00 Å)", "Pt1 and Pt2": "7 La at 3.00 to 3.26 Å and 2 Pt at 3.09 Å", "Pt3": "2 Cu at 2.83 Å and 7 La (2 at 3.09, 4 at 3.10 and 1 at 3.20 Å)", "Cu": "2 Pt at 2.83 Å and 7 La (6 at 3.10 and 1 at 3.28 Å)"}, "shortest_distances_of_other_pairs_Å": {"Cu–Cu": 4.0}, "lowest_mixture_of_other_formulas": [{"formula": "La4Pt3", "space_group": "R-3c", "share_of_atoms": 0.438, "formation_energy_eV_per_atom": -1.126, "structure_is_from": "Alexandria"}, {"formula": "LaPt", "space_group": "Cmcm", "share_of_atoms": 0.375, "formation_energy_eV_per_atom": -1.273, "structure_is_from": "the Materials Project"}, {"formula": "LaCu2", "space_group": "P6/mmm", "share_of_atoms": 0.188, "formation_energy_eV_per_atom": -0.195, "structure_is_from": "the Materials Project"}], "energy_above_that_mixture_meV_per_atom": 8}, "structure": {"cell": {"a": 3.998, "b": 4.545, "c": 11.156}, "sites": [["La", "1a", 0, 0, 0], ["La", "1b", 0, 0.5, 0.2722], ["La", "1c", 0.5, 0, 0.4981], ["La", "1d", 0.5, 0.5, 0.7655], ["Pt", "1a", 0, 0, 0.7284], ["Pt", "1b", 0, 0.5, 0.5412], ["Pt", "1c", 0.5, 0, 0.2114], ["Cu", "1d", 0.5, 0.5, 0.0596]], "relaxed_in": "r²SCAN", "before_relaxation": {"source": "a calculated one from the Alexandria database", "space_group": "Pmm2", "cell": {"a": 3.992, "b": 4.595, "c": 11.155}, "sites": [["La", "1a", 0, 0, 0], ["La", "1b", 0, 0.5, 0.273], ["La", "1c", 0.5, 0, 0.498], ["La", "1d", 0.5, 0.5, 0.7661], ["Pt", "1a", 0, 0, 0.729], ["Pt", "1b", 0, 0.5, 0.5414], ["Pt", "1c", 0.5, 0, 0.2128], ["Cu", "1d", 0.5, 0.5, 0.0583]]}}, "notes_on_the_results": {"notes": ["Learned potentials relaxed some other structures of this formula and put them higher, and DFT didn't calculate them, so one may still be lower. The nearest is in space group Pm, and is estimated to lie about 5 meV per atom higher.", "The relaxed crystal is itself among the listed phases, one from Alexandria.", "No lower state came from starting with parallel or opposed spins."]}, "run_times": {"relaxation_and_ground_state": ["The learned potential PET-MAD, first guess at the structure, which DFT may not use (8 atoms): 16 s on 4 vCPUs (AMD EPYC).", "Our DFT code, r²SCAN single point, 21 runs (8 atoms): from 16 s (192 k-points, light settings) to 56 s (432 k-points) on 4 vCPUs, summing to 14 min.", "Our DFT code, r²SCAN single point (16 atoms, 96 k-points, spin-polarised, light settings): 36 s on 16 vCPUs (AMD EPYC).", "Our DFT code, r²SCAN relaxation, 2 runs (8 atoms, 5 steps): 18 s (192 k-points) and 22 s (432 k-points) on 16 vCPUs (AMD EPYC).", "Our DFT code, r²SCAN single point with band energies (8 atoms, 240 k-points, bands at 225 k-points): 20 s on 16 vCPUs (AMD EPYC).", "Our DFT code, r²SCAN single point with density of states (8 atoms, 120 k-points, 960-point k-mesh for the density of states): 15 s on 16 vCPUs (AMD EPYC).", "Our DFT code, r²SCAN+SOC single point with density of states (8 atoms, 120 k-points, 960-point k-mesh for the density of states): 51 s on 16 vCPUs (AMD EPYC).", "Together these used 98 vCPU-minutes."]}}